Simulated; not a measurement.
{"title": "H₂O(g) + CH₃* → OH* + CH₄(g), at a surface Ga atom on GaN(10-10)", "sort": "exchange with a surface group", "process": "epitaxy on GaN from the vapour, or its doping, pretreatment or contamination", "equation": "H₂O(g) + CH₃* → OH* + CH₄(g)", "surface": "GaN(10-10): the unreconstructed m-plane. It is clean but for the reacting site. The site is two bonded surface atoms (Ga and N), of which the first bears CH₃ and the second H. The step takes place at the first of those two atoms. In the equation, * marks a group on the surface.", "molecules": ["water"], "series": [{"series": "exchange with a surface group, as the reaction changes (crystal: GaN; face: (10-10); cover of the other sites: none; other atom's group: H; at a surface Ga atom)", "what_changes": "the reaction", "here": "H₂O(g) + CH₃* → OH* + CH₄(g)"}, {"series": "exchange with a surface group, as the crystal changes (reaction: H₂O(g) + CH₃* → OH* + CH₄(g); face: (10-10); cover of the other sites: none; other atom's group: H)", "what_changes": "the crystal", "here": "GaN, at a surface Ga atom"}, {"series": "exchange with a surface group, as the face changes (reaction: H₂O(g) + CH₃* → OH* + CH₄(g); crystal: GaN; cover of the other sites: none; other atom's group: H; at a surface Ga atom)", "what_changes": "the face", "here": "(10-10)"}], "method": {"slab": "The slab has 6 atomic layers, and was built at the bulk's r²SCAN+rVV10 lattice constants. Its lowest two layers are held, as is the underside's ending of H. The top's reconstruction and cover were chosen, and weren't tested against others. For this record DFT relaxed all but the 48 held atoms of the slab's 117 (Ga₄₈CH₂₀N₄₈), in a periodic cell of 12.71 by 10.35 Å at 90° (1.32 nm²) that is 22.5 Å high.", "dft": "Plane-wave PAW DFT in our DFT code, with a cutoff of 540 eV (around which the plane waves fade out), a 2×2 mesh of k-points shifted from Γ by 0.5 and 0.5 of a step, Gaussian smearing of 0.02 eV and a dipole correction. Each gas is one molecule in a box, at the same cutoff. Structures were converged on r²SCAN+rVV10's own forces, to 0.03 eV/Å unless a doubt says otherwise, by our optimiser, in which a learned potential only chooses the next point. Each energy is then a single point with a search for lower electronic states, magnetic ones included. The values in HSE06-D3(BJ), rev-vdW-DF2, RPBE and ωB97M-V are such single points on r²SCAN+rVV10's structures, and not those methods' own minima or saddles. RPBE has no dispersion term, so can put a state that dispersion binds, as it does a large adsorbed molecule, far too high.", "search": "Paths were searched with the potential PET-MAD (PET-MAD-S 1.6, learned from r²SCAN without spin), with D3(BJ) added. From 1 choice of reacting atoms it relaxed 240 poses with the bonds half made, tried to climb from 35 of them to saddles, and drove the bonds from 78 other starts, and found 0 paths. A path, or another reaction altogether, may exist.", "zero_point_terms": "They are harmonic, from the vibrations of 12 atoms at and around the reacting bonds, with all the others held. Each is for r²SCAN+rVV10's own states, and needn't suit a method whose value is between others."}, "known_errors": ["This sort of step hasn't been checked against measurements. Where 17 of our saddles' energies from the gas were set against experiments, mostly for small molecules on silicon and metals, r²SCAN+rVV10 was off by 0.38 eV on average (70% of their mean size), and too low in 16. On the same structures the error was 0.30 eV (55%) in rev-vdW-DF2, 0.28 eV (51%) in RPBE.", "In 94 random steps of this kind, a second search with two to four times the tries found a path more than 0.1 eV lower, or one with no barrier, in 6, where barriers averaged 1.0 eV. Six slower ones hadn't ended, and neither search can find a mechanism that wasn't among its routes.", "On our structures, mostly of non-metals, VASP's single points repeated 133 of r²SCAN+rVV10's barriers to 0.008 eV on average (1% of their mean size), and 159 reaction energies to 0.012 eV (1%). A finer k-mesh moved such values by under 0.01 eV on average (under 1%), and by 0.17 eV at most.", "Energies are electronic ones, extrapolated to no smearing, with no zero-point, thermal or entropy terms and no spin–orbit coupling. They hold for this slab and coverage, and the slab's size wasn't varied for this case."], "reacting_bonds": {"where_the_product's_search_began": "the molecule's H atom bonds to the surface group's C atom, and the rest of the molecule stays on the surface", "bonds_to_form": ["H119–C114"], "bonds_to_break": ["O118–H119", "Ga2–C114"], "pairs_that_the_search_drew_together": ["O118–Ga2"]}, "outcome": "No path for this step was found, so the barrier is unknown. One search ended thus: “The search with the potential found no path.” The product is the lowest that a separate search with the potential found, relaxed by DFT.", "values": [{"quantity": "barrier", "definition": "No path was found.", "eV": null}, {"quantity": "reaction energy", "definition": "The energy of the products apart less that of the reactants apart. It's negative where the step releases energy.", "eV": {"r²SCAN+rVV10": -0.85, "HSE06-D3(BJ)": -0.74, "rev-vdW-DF2": -0.77, "RPBE": -0.81, "ωB97M-V": -0.78}, "agreement": "The slab's 4 methods with dispersion agree on the sign, and span 0.11 eV, or 13% of r²SCAN+rVV10's value. RPBE, without dispersion, has the same sign as r²SCAN+rVV10.", "zero_point_term_to_add_eV": {"r²SCAN+rVV10": 0.03}}], "states": {"about": "All of these are r²SCAN+rVV10's, unless a key names another method. An atom's number is its place in the cell, and a bonded neighbour is any atom within about 1.3 times the sum of the covalent radii, which at a saddle can be a mere contact. Stiff vibrations are the harmonic ones above 1300 cm⁻¹, of the atoms around the reacting bonds alone. A slab's gap and edges are those of the whole thin slab at its k-points, surface states and underside included, so they aren't the material's own. Those points omit Γ, so they can overstate even the slab's gap, and serve only to compare states. Where a molecule has no bound empty level, its LUMO is a state of its box. The dipole is the whole cell's, and is positive where its positive end is on top.", "in_order": [{"state": "the surface before the step", "is": "a minimum", "lengths_Å": {"Ga2–C114": 1.95}, "stiff_vibrations_per_cm": [1451, 1461, 3016, 3087, 3127, 3445], "bonded_neighbours_Å": {"Ga2": "C114 1.95, N22 1.98, N23 1.98, N6 1.99", "C114": "H115 1.09, H117 1.09, H116 1.09, Ga2 1.95"}, "bader_charges_e": {"Ga2": 1.57, "C114": -0.42}, "gap_eV": {"r²SCAN+rVV10": 2.69, "HSE06-D3(BJ)": 3.51}, "band_edges_from_the_vacuum_eV": {"r²SCAN+rVV10": {"highest_filled": -5.79, "lowest_empty": -3.1}, "HSE06-D3(BJ)": {"highest_filled": -6.22, "lowest_empty": -2.71}}, "dipole_e_Å": 0.22}, {"state": "the arriving gas", "is": "a molecule of H₂O", "lengths_Å": {"O118–H119": 0.96}, "stiff_vibrations_per_cm": [1642, 3812, 3915], "bonded_neighbours_Å": {"O118": "H119 0.96, H120 0.96", "H119": "O118 0.96"}, "bader_charges_e": {"O118": -1.14, "H119": 0.57}, "homo_lumo_gap_eV": {"r²SCAN+rVV10": 7.22, "HSE06-D3(BJ)": 7.97}}, {"state": "the surface after the step", "is": "a minimum", "lengths_Å": {"O118–Ga2": 1.8}, "stiff_vibrations_per_cm": [3443, 3786], "bonded_neighbours_Å": {"Ga2": "O118 1.80, N22 1.95, N23 1.95, N6 1.95", "O118": "H120 0.96, Ga2 1.80"}, "bader_charges_e": {"Ga2": 1.76, "O118": -1.25}, "gap_eV": {"r²SCAN+rVV10": 2.71, "HSE06-D3(BJ)": 3.54}, "band_edges_from_the_vacuum_eV": {"r²SCAN+rVV10": {"highest_filled": -6.14, "lowest_empty": -3.43}, "HSE06-D3(BJ)": {"highest_filled": -6.57, "lowest_empty": -3.03}}, "dipole_e_Å": -0.02}, {"state": "the leaving gas", "is": "a molecule of CH₄", "lengths_Å": {"H119–C114": 1.09}, "bonded_neighbours_Å": {"C114": "H117 1.09, H116 1.09, H119 1.09, H115 1.09", "H119": "C114 1.09"}, "bader_charges_e": {"C114": 0.02, "H119": -0.01}, "homo_lumo_gap_eV": {"r²SCAN+rVV10": 9.73, "HSE06-D3(BJ)": 10.18}}]}, "structures": {"about": "Positions in Å of the reacting groups and the atoms that hold them, with the vacuum along +z. The slab is periodic in its plane, so two bonded atoms may be printed a cell apart. The minima and saddles are r²SCAN+rVV10's.", "the surface before the step": "Ga2 4.77 2.52 14.05; N6 4.77 4.50 13.86; N22 3.20 1.93 13.00; N23 6.33 1.93 13.00; C114 4.77 2.07 15.95; H115 4.77 0.98 16.08; H116 5.65 2.48 16.44; H117 3.89 2.48 16.45", "the surface after the step": "Ga2 4.77 2.53 13.95; N6 4.77 4.49 13.87; N22 3.19 1.92 12.98; N23 6.34 1.92 12.98; O118 4.76 2.09 15.69; H120 4.76 1.13 15.78"}, "run_times": ["relaxations with the learned potential PET-MAD and D3(BJ) (117 atoms): 31 s on 8 vCPUs (Intel Xeon).", "search for the step's paths with the learned potential PET-MAD and D3(BJ), 2 runs (120 atoms): 4,148 to 16,835 s each on 16 vCPUs (AMD EPYC).", "search for the lowest product with the learned potential PET-MAD and D3(BJ) (120 atoms): 396 s on 16 vCPUs (AMD EPYC).", "r²SCAN+rVV10 relaxation in our DFT code, with the learned potential PET-MAD choosing the steps, 2 runs (115 to 117 atoms): 106 to 164 s each on 16 vCPUs (Intel Xeon).", "r²SCAN+rVV10 single point in our DFT code, with a search for lower electronic states, 2 runs (115 to 117 atoms): 96 to 129 s each on 16 vCPUs (AMD EPYC).", "r²SCAN+rVV10 relaxation of a molecule in our DFT code, with the learned potential PET-MAD choosing the steps, 2 runs (3 to 5 atoms): 17 to 42 s each on 8 vCPUs (AMD EPYC, Intel Xeon).", "r²SCAN+rVV10 single point of a molecule in our DFT code, with a search for lower electronic states, 2 runs (3 to 5 atoms): 13 to 41 s each on 8 vCPUs (AMD EPYC, Intel Xeon).", "rev-vdW-DF2 single point of a molecule in our DFT code, with a search for lower electronic states, 2 runs (3 to 5 atoms): 9 to 12 s each on 8 vCPUs (AMD EPYC).", "RPBE single point of a molecule in our DFT code, with a search for lower electronic states, 2 runs (3 to 5 atoms): 5 to 7 s each on 8 vCPUs (AMD EPYC).", "HSE06-D3(BJ) single point of a molecule in our DFT code, with a search for lower electronic states, 2 runs (3 to 5 atoms): 10 to 12 s each on 8 vCPUs (AMD EPYC).", "ωB97M-V single point of a molecule in our DFT code, with a search for lower electronic states, 2 runs (3 to 5 atoms): 30 to 32 s each on 8 vCPUs (AMD EPYC).", "rev-vdW-DF2 single point in our DFT code, with a search for lower electronic states, 2 runs (115 to 117 atoms): 108 to 119 s each on 16 vCPUs (AMD EPYC).", "RPBE single point in our DFT code, with a search for lower electronic states, 2 runs (115 to 117 atoms): 80 to 83 s each on 16 vCPUs (AMD EPYC).", "HSE06-D3(BJ) single point in our DFT code, with a search for lower electronic states, 2 runs (115 to 117 atoms): 1,013 to 2,287 s each on 16 vCPUs (AMD EPYC, Intel Xeon).", "ωB97M-V single point in our DFT code, with a search for lower electronic states, 2 runs (115 to 117 atoms): 3,015 to 3,327 s each on 16 vCPUs (AMD EPYC).", "r²SCAN+rVV10 force constants by finite differences in our DFT code, 2 runs (115 to 117 atoms): 938 to 1,179 s each on 16 vCPUs (AMD EPYC, Intel Xeon).", "r²SCAN+rVV10 force constants by finite differences in our DFT code, 2 runs (3 to 5 atoms): 33 to 58 s each on 8 vCPUs (AMD EPYC)."]}